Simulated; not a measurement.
{"material": "amorphous SiO₂/largely crystalline HfO₂ with an oxide layer of 50% Gd and 50% Ta", "family": "dipole layers between amorphous silica and largely crystalline hafnia", "design": {"dopant": "Gd", "codopant": "Ta", "share": 50}, "added_cations_1e14_per_cm2": {"Gd": 3.63, "Ta": 3.63}, "method": "Learned potentials made this structure. NEP89 quenched the two films, and PET-MAD relaxed them, and then, with every mass set to 25 u, melted the middle of the stack at 5000 K, held it at 3200 K for 4.5 ps, cooled it to 1400 K in 9 ps and then to 100 K, and relaxed it. r²SCAN in VASP at 420 eV (PAW, Γ point, dipole correction) then relaxed it for up to 12 steps, towards 0.12 eV/Å. Atoms tagged 0 stayed where the potentials put them, and those tagged 2 moved as one body. A threshold shift is the vacuum step of a blank, which is the same stack with a layer of HfO₂, less this stack's. The learned potential is poor for open 4f shells, so it melted Y in place of Gd, and only the DFT relaxation tells the two apart. There Gd is trivalent, with its 4f electrons held in the core, so their levels are left out of the gap. Our DFT code has no PAW file of Eu, Gd or Yb with 4f in the core, so VASP calculated these cells. The undoped ones are our DFT code's.", "check_against_measurements": "This method missed its check: for six elements, differences between mean shifts were 0.32 V off, where 0.25 was allowed and predicting no change gives 0.44. That supports a large change's direction, and not its size. The other quantities are unchecked. Measured with Gd alone, in other stacks: about −0.35 V from a cap of unknown dose, though +0.11 V without the gate's silicon overlayer (Caraveo-Frescas et al., Applied Physics Letters, 2012).", "limits": "There is no silicon channel, gate metal or fixed charge, and the layer was put at the interface by hand. The potentials have no explicit long-range electrostatics. PET-MAD's energies favour large dipoles more than r²SCAN's do, so it probably exaggerates differences between layers. The slab's free faces can set its gap. The melt's height is fixed by an assumed volume for each oxide, which the added thickness mostly repeats.", "note": "This is one small glass. Its step scatters from glass to glass by 0.6 to 1.2 V, depending on the layer, so only the mean of many is a prediction. A state's shares are of its weight inside VASP's PAW spheres, and another division would give other shares.", "zero_of_the_shifts": "The blank only adds HfO₂ to HfO₂, which should shift nothing, yet its vacuum step lies 0.26 ± 0.05 V from that of the stack with no layer, for an unknown cause. So the zero of these shifts is unsure by about that much, and those from the blank were mostly more negative than the measured ones. This layer's mean shift is negative from the blank and positive from the stack with no layer, so the calculation doesn't show which way it moves a threshold.", "threshold_shift_of_all_cells_V": {"mean": -0.164, "standard_error": 0.07, "cells": 128, "mean_from_the_stack_with_no_layer": 0.1}, "r2SCAN": {"vacuum_step_hafnia_less_silica_eV": -1.232, "slab_gap_eV": 3.958, "highest_filled_state_shares": {"O": 0.97, "Si": 0.01, "Hf": 0.01, "Gd": 0.01, "Ta": 0.0}, "lowest_empty_state_shares": {"O": 0.11, "Si": 0.0, "Hf": 0.12, "Gd": 0.01, "Ta": 0.76}, "threshold_shift_V": -0.293, "largest_force_left_eV_per_angstrom": 0.152, "dopants": {"Gd": {"effective_coordination_number": 5.2, "oxygen_bond_angstrom": 2.267, "share_of_its_oxygens_on_Si": 0.56, "share_of_its_oxygens_on_Hf": 0.39}, "Ta": {"effective_coordination_number": 5.57, "oxygen_bond_angstrom": 1.989, "share_of_its_oxygens_on_Si": 0.0, "share_of_its_oxygens_on_Hf": 0.81}}, "Si_O_Si_bridges": 42, "oxygens_on_one_Si": 11, "O_O_bonds": 0}, "structure_from_the_learned_potentials": {"cell_angstrom": [10.5, 10.5, 30.0], "elements": "O Si Si O O O Si O O O O Si O Si Si O Si Si O O O Si Si O O O O O O O O O Si O O O Si Si O O O Si O O O O Si O Si O Si O O O O Si O O Si Si O O Si Si O O Si O Si O O O Hf O O Hf O O Hf O O O Hf Hf Hf O O Hf O O Hf O O Hf O O O Hf O O O O O O Hf Hf O O O O O O O O O O O Hf Hf O O O O O O Hf Hf O O Hf O O Hf Hf Hf O O O O Hf O Hf Hf Hf O O O O O Gd O Ta O O O Gd Gd Ta O Ta O O O O O Ta Gd O", "tags": "110111100111101011111011101101111001010000000011000001100111110010010000122122112221122122111222111111122111211212221221112122122211222221111221111111111111111111111111", "positions_angstrom": [[1.412, 2.468, 9.762], [1.606, 7.948, 9.657], [0.545, 3.571, 9.049], [0.264, 2.74, 12.214], [10.433, 4.628, 10.133], [9.782, 1.801, 14.635], [3.736, 0.933, 11.858], [4.433, 6.752, 5.462], [5.133, 9.379, 5.958], [8.643, 9.292, 10.88], [4.839, 5.467, 9.683], [0.172, 5.803, 11.217], [8.056, 0.342, 13.092], [8.955, 9.348, 7.098], [5.678, 8.074, 11.502], [5.259, 4.156, 5.518], [8.722, 6.686, 13.713], [8.091, 9.422, 12.416], [0.375, 7.238, 10.471], [4.658, 0.79, 10.502], [9.124, 6.34, 18.878], [8.358, 6.497, 8.352], [2.964, 8.634, 12.284], [2.145, 1.025, 11.64], [3.818, 9.988, 12.662], [4.256, 7.725, 7.899], [8.62, 6.568, 9.916], [1.054, 5.48, 12.464], [6.817, 6.023, 8.276], [8.969, 5.736, 12.175], [7.354, 6.2, 14.354], [6.57, 6.719, 11.547], [5.801, 0.013, 9.667], [9.848, 2.943, 8.074], [9.446, 10.3, 8.312], [4.21, 7.603, 11.97], [4.066, 5.213, 5.896], [0.806, 1.76, 11.118], [5.896, 3.523, 7.928], [5.955, 1.586, 6.003], [10.474, 4.151, 5.785], [6.244, 3.152, 6.382], [1.408, 8.662, 8.135], [2.59, 8.597, 5.895], [10.284, 9.016, 6.173], [8.441, 7.936, 7.672], [7.732, 5.783, 11.002], [6.994, 2.643, 14.455], [6.064, 0.06, 6.616], [7.864, 3.404, 6.196], [1.165, 8.214, 6.602], [2.559, 4.74, 5.448], [1.379, 4.453, 7.951], [7.329, 0.627, 9.804], [10.066, 0.87, 10.56], [1.242, 4.994, 6.4], [0.971, 6.608, 6.431], [2.524, 6.623, 9.467], [8.459, 2.52, 15.205], [8.881, 0.052, 9.854], [5.728, 8.915, 10.1], [7.122, 4.438, 10.305], [9.262, 3.897, 6.86], [3.867, 6.323, 8.689], [2.27, 8.897, 10.795], [5.434, 0.229, 8.116], [4.122, 8.143, 6.301], [10.029, 6.556, 14.671], [6.134, 4.733, 8.989], [9.126, 5.378, 7.502], [7.634, 10.082, 6.459], [3.843, 5.244, 7.495], [3.872, 2.204, 19.148], [5.606, 7.68, 22.735], [5.605, 10.403, 22.542], [0.766, 0.886, 15.618], [9.105, 7.68, 22.734], [7.357, 5.194, 24.496], [9.273, 4.967, 20.384], [4.829, 0.399, 18.597], [9.108, 10.403, 22.542], [0.355, 2.753, 24.546], [9.106, 3.901, 24.123], [9.006, 10.295, 20.434], [7.423, 7.619, 19.429], [3.855, 5.194, 24.497], [9.104, 2.429, 22.734], [2.261, 4.997, 20.354], [3.855, 8.002, 24.549], [7.355, 2.752, 24.552], [0.384, 7.725, 19.106], [7.41, 6.261, 20.908], [2.376, 3.649, 18.477], [9.107, 9.15, 24.125], [0.356, 8.002, 24.548], [0.356, 10.444, 24.499], [0.429, 6.339, 20.776], [0.923, 8.164, 15.244], [7.416, 8.981, 20.882], [5.499, 6.237, 18.975], [7.225, 0.971, 20.819], [5.642, 3.181, 18.822], [5.765, 8.643, 19.081], [0.354, 5.194, 24.497], [2.106, 3.9, 24.123], [7.642, 2.96, 18.343], [3.883, 3.768, 20.577], [0.569, 1.9, 17.261], [7.355, 10.443, 24.499], [8.996, 4.078, 15.13], [4.144, 4.306, 15.892], [9.107, 5.154, 22.539], [0.544, 3.743, 20.495], [2.106, 10.403, 22.542], [5.606, 5.154, 22.54], [5.606, 2.429, 22.736], [9.017, 8.857, 18.901], [5.606, 3.9, 24.123], [7.355, 6.565, 23.023], [1.184, 4.654, 16.076], [3.852, 8.947, 20.637], [7.576, 3.87, 20.268], [2.106, 2.428, 22.734], [2.344, 6.401, 18.913], [3.856, 2.753, 24.549], [3.855, 1.314, 23.025], [5.673, 4.804, 20.361], [7.356, 8.002, 24.55], [2.105, 5.154, 22.54], [2.106, 9.15, 24.124], [4.027, 8.363, 17.36], [3.956, 1.038, 20.9], [0.355, 6.564, 23.022], [5.606, 9.15, 24.125], [0.354, 1.314, 23.024], [2.105, 7.68, 22.732], [3.856, 10.444, 24.5], [10.302, 9.658, 15.199], [3.874, 6.313, 20.896], [2.069, 10.143, 20.489], [9.622, 3.82, 18.52], [7.355, 1.314, 23.025], [3.855, 6.565, 23.022], [5.647, 10.177, 20.455], [2.26, 9.909, 15.965], [0.302, 9.118, 20.642], [4.511, 1.938, 12.812], [7.432, 4.627, 17.216], [1.961, 2.422, 14.915], [6.333, 4.579, 15.387], [8.806, 8.188, 13.17], [3.969, 10.223, 16.892], [2.008, 1.185, 19.207], [6.439, 9.084, 12.539], [0.423, 7.384, 17.061], [0.482, 3.91, 13.916], [9.686, 5.419, 16.797], [3.912, 7.64, 19.183], [3.457, 1.728, 17.039], [2.614, 3.465, 16.457], [0.271, 1.106, 20.889], [2.116, 8.854, 18.918], [2.013, 8.203, 13.5], [8.018, 1.953, 16.658], [5.219, 10.373, 15.62], [0.332, 2.256, 19.17], [6.017, 0.736, 13.771], [9.118, 1.399, 19.078]]}, "structure_after_r2SCAN": {"cell_angstrom": [10.5, 10.5, 30.0], "elements": "O Si Si O O O Si O O O O Si O Si Si O Si Si O O O Si Si O O O O O O O O O Si O O O Si Si O O O Si O O O O Si O Si O Si O O O O Si O O Si Si O O Si Si O O Si O Si O O O Hf O O Hf O O Hf O O O Hf Hf Hf O O Hf O O Hf O O Hf O O O Hf O O O O O O Hf Hf O O O O O O O O O O O Hf Hf O O O O O O Hf Hf O O Hf O O Hf Hf Hf O O O O Hf O Hf Hf Hf O O O O O Gd O Ta O O O Gd Gd Ta O Ta O O O O O Ta Gd O", "tags": "110111100111101011111011101101111001010000000011000001100111110010010000122122112221122122111222111111122111211212221221112122122211222221111221111111111111111111111111", "positions_angstrom": [[1.451, 2.454, 9.694], [1.632, 7.96, 9.646], [0.545, 3.571, 9.049], [0.346, 2.766, 12.119], [10.462, 4.642, 10.121], [10.293, 1.722, 14.572], [3.865, 0.97, 11.851], [4.433, 6.752, 5.462], [5.133, 9.379, 5.958], [8.735, 9.257, 10.843], [4.846, 5.474, 9.686], [0.267, 5.808, 11.2], [8.339, 0.344, 13.044], [8.955, 9.348, 7.098], [5.858, 8.1, 11.494], [5.259, 4.156, 5.518], [9.028, 6.684, 13.729], [8.282, 9.403, 12.409], [0.412, 7.276, 10.49], [4.759, 0.786, 10.49], [9.921, 6.259, 18.838], [8.358, 6.497, 8.352], [3.123, 8.652, 12.192], [2.274, 1.084, 11.608], [3.918, 10.015, 12.626], [4.256, 7.725, 7.899], [8.67, 6.564, 9.901], [1.268, 5.476, 12.354], [6.817, 6.023, 8.276], [9.142, 5.751, 12.151], [7.71, 6.165, 14.438], [6.717, 6.728, 11.596], [5.885, 0.013, 9.649], [9.848, 2.943, 8.074], [9.446, 10.3, 8.312], [4.371, 7.638, 11.897], [4.066, 5.213, 5.896], [0.9, 1.746, 11.066], [5.896, 3.523, 7.928], [5.955, 1.586, 6.003], [10.474, 4.151, 5.785], [6.244, 3.152, 6.382], [1.408, 8.662, 8.135], [2.59, 8.597, 5.895], [10.284, 9.016, 6.173], [8.441, 7.936, 7.672], [7.836, 5.766, 11.012], [7.44, 2.607, 14.504], [6.064, 0.06, 6.616], [7.864, 3.404, 6.196], [1.165, 8.214, 6.602], [2.559, 4.74, 5.448], [1.379, 4.453, 7.951], [7.403, 0.642, 9.808], [10.169, 0.821, 10.553], [1.242, 4.994, 6.4], [0.971, 6.608, 6.431], [2.515, 6.613, 9.449], [8.959, 2.439, 15.141], [8.948, 0.047, 9.859], [5.882, 8.916, 10.078], [7.161, 4.45, 10.304], [9.262, 3.897, 6.86], [3.867, 6.323, 8.689], [2.375, 8.911, 10.737], [5.434, 0.229, 8.116], [4.122, 8.143, 6.301], [10.38, 6.589, 14.637], [6.134, 4.733, 8.989], [9.126, 5.378, 7.502], [7.634, 10.082, 6.459], [3.843, 5.244, 7.495], [4.642, 2.066, 19.008], [6.435, 7.554, 22.602], [6.433, 10.277, 22.409], [1.278, 0.801, 15.529], [9.934, 7.554, 22.601], [8.186, 5.068, 24.364], [10.04, 4.851, 20.298], [5.495, 0.21, 18.485], [9.937, 10.277, 22.41], [1.184, 2.627, 24.414], [9.934, 3.775, 23.991], [9.847, 10.185, 20.313], [8.278, 7.555, 19.353], [4.683, 5.068, 24.364], [9.932, 2.303, 22.601], [3.025, 4.872, 20.268], [4.683, 7.876, 24.416], [8.184, 2.626, 24.419], [1.218, 7.601, 19.021], [8.182, 6.16, 20.781], [2.963, 3.482, 18.463], [9.936, 9.024, 23.992], [1.185, 7.876, 24.415], [1.185, 10.319, 24.366], [1.235, 6.207, 20.678], [1.323, 8.129, 15.204], [8.249, 8.896, 20.779], [6.197, 6.049, 18.811], [8.021, 0.86, 20.637], [6.435, 2.978, 18.768], [6.579, 8.486, 18.993], [1.183, 5.069, 24.364], [2.935, 3.774, 23.99], [8.442, 2.768, 18.363], [4.646, 3.646, 20.407], [1.341, 1.866, 17.151], [8.184, 10.317, 24.366], [9.495, 4.003, 15.045], [4.636, 4.203, 15.952], [9.936, 5.028, 22.406], [1.309, 3.626, 20.489], [2.935, 10.277, 22.409], [6.435, 5.028, 22.408], [6.435, 2.303, 22.603], [9.851, 8.775, 18.807], [6.435, 3.775, 23.991], [8.184, 6.439, 22.89], [1.727, 4.532, 15.994], [4.662, 8.798, 20.524], [8.346, 3.761, 20.223], [2.935, 2.302, 22.601], [3.103, 6.293, 18.841], [4.684, 2.627, 24.417], [4.684, 1.188, 22.892], [6.438, 4.664, 20.24], [8.185, 7.876, 24.418], [2.933, 5.028, 22.408], [2.935, 9.024, 23.992], [4.796, 8.181, 17.234], [4.775, 0.917, 20.772], [1.183, 6.438, 22.89], [6.435, 9.024, 23.992], [1.183, 1.188, 22.891], [2.934, 7.554, 22.599], [4.684, 10.318, 24.367], [10.714, 9.628, 15.249], [4.689, 6.165, 20.788], [2.902, 10.002, 20.373], [10.38, 3.713, 18.498], [8.183, 1.188, 22.892], [4.684, 6.439, 22.89], [6.442, 10.054, 20.326], [2.742, 9.795, 15.92], [1.135, 8.994, 20.539], [4.674, 1.975, 12.774], [8.155, 4.476, 17.303], [2.498, 2.286, 14.799], [6.825, 4.542, 15.586], [9.009, 8.184, 13.172], [4.499, 10.04, 16.834], [2.798, 1.034, 19.102], [6.619, 9.114, 12.534], [1.111, 7.276, 17.001], [0.96, 3.842, 13.825], [10.277, 5.327, 16.742], [4.733, 7.476, 19.067], [4.135, 1.62, 16.951], [3.106, 3.285, 16.397], [1.102, 0.982, 20.791], [2.917, 8.772, 18.773], [2.214, 8.161, 13.407], [8.642, 1.848, 16.618], [5.662, 10.223, 15.483], [1.179, 2.181, 19.126], [6.293, 0.843, 13.71], [9.963, 1.279, 18.978]]}, "run_times": ["melt and quench of 2 cells with the learned potential PET-MAD, 64 runs (168 atoms): 2,312 to 5,656 s each on 4 vCPUs (AMD EPYC, Intel Xeon).", "r²SCAN relaxation in VASP, 128 runs (168 atoms): 1,260 to 5,704 s each on 16 vCPUs (AMD EPYC, Intel Xeon).", "HSE06 single point in VASP, 4 runs (168 atoms): 2,047 to 4,325 s each on 16 vCPUs (AMD EPYC)."]}